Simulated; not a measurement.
{"formula": "Y2W2O9", "space_group": "P2_1/c", "property": "refractive index and optical absorption", "method": {"name": "r²SCAN by independent particles, moved to HSE06's gap, without excitons, local fields, phonons or spin–orbit coupling", "program": "dft", "known_error": "In our tests on 54 crystals with direct gaps over 1.2 eV, it missed the refractive index measured below the gap by 3% on average, while Abbe numbers were about a quarter too high, and absorption near the edge was often only half the measured."}, "notes": ["If p, d or f levels of W form a band edge, spin–orbit coupling mixes them, which can brighten a weak or forbidden transition, though not one that parity forbids, and can shrink the spread between polarisations.", "The onsets share the error of HSE06's gap. In our tests on 35 oxides of early transition metals to which it gave over 4 eV, HSE06's gap was always wider than the measured one, mostly an edge of absorption, by 1.0 eV on average.", "Coordinates of k are in the reciprocal axes of the conventional cell.", "The remaining notes are on the crystal's structure and ground state.", "In a wide-gap oxide of Ti, V, Nb, Ta, Mo or W, the gap in r²SCAN is typically 0 to 15% below the measured edge of absorption, by our tests."], "structure": {"cell": {"a": 7.537, "b": 9.627, "c": 9.131, "beta": 108.05}, "sites": [["Y", "4e", 0.2069, 0.0482, 0.4306], ["Y", "4e", 0.2723, 0.0588, 0.8412], ["W", "4e", 0.0768, 0.7223, 0.4633], ["W", "4e", 0.436, 0.7441, 0.2674], ["O", "4e", -0.0022, 0.5916, 0.3175], ["O", "4e", 0.0537, 0.1038, 0.6077], ["O", "4e", 0.0941, 0.2046, 0.9319], ["O", "4e", 0.2358, 0.6336, 0.1455], ["O", "4e", 0.2482, 0.6819, 0.8665], ["O", "4e", 0.2745, 0.6197, 0.5814], ["O", "4e", 0.3923, 0.2114, 0.3351], ["O", "4e", 0.4372, 0.0931, 0.6536], ["O", "4e", 0.4891, 0.1125, 0.0884]], "relaxed_in": "r²SCAN", "starting_structure": "a calculated one from the Alexandria database"}, "values": {"refractive_index_at_long_wavelengths": 2.16, "electronic_permittivity": 4.67, "refractive_index_at_589_nm": 2.22, "refractive_index_at_589_nm_by_polarisation": {"at 41° from c": 2.17, "along b": 2.2, "at 23° from a": 2.29}, "birefringence_at_long_wavelengths": 0.103, "birefringence_at_589_nm": 0.12, "abbe_number": 28, "onset_of_direct_absorption_at_1_per_μm_eV": 4.72, "onset_above_band_gap_eV": 0.03, "onset_of_direct_absorption_at_10_per_μm_eV": 4.78, "direct_absorption_at_589_nm_per_μm": 0, "efficiency_of_an_ideal_solar_cell_0.5_μm_thick_by_direct_absorption_percent": 0.0}, "ground_state": {"method": "r²SCAN", "program": "dft", "energy_above_hull_meV_per_atom": 14, "magnetic_order": "none"}, "notes_on_the_results": {"notes": ["Every transition is moved up by 1.05 eV, which makes the least direct gap 4.70 eV, as in HSE06. That is also its band gap, to within 0.02 eV.", "The transition across r²SCAN's least direct gap, at a point near k = (0, 0.22, 0), is weak: its Kane energy 2|p|²/m is 0.08 eV, as a mean over polarisations. That is summed over the 2 transitions within about 0.03 eV of the lowest. The first transition at that point whose mean Kane energy is 1 eV or more lies 0.08 eV higher. But absorption is strong just above that gap, so the transition across the least direct gap doesn't describe the edge.", "Some polarisation reaches 1 per μm at 4.70 eV, and at 4.96 eV all of them do, a spread of 0.26 eV. The first polarisation lies at 21° from c and the last along b, 90° apart.", "Up to 12 eV, the mean ε₂, smoothed by 0.1 eV, has peaks of 7.1 at 6.1 eV and 5.6 at 10.6 eV."]}, "run_times": {"this_property": ["HSE06 single point with band energies (52 atoms, 12 k-points, bands at 9 k-points): 48 s on 32 vCPUs (AMD EPYC).", "r²SCAN single point with independent-particle optics (52 atoms, 24 k-points, 429 bands, k·p interpolation between the k-points): 96 s on 16 vCPUs (AMD EPYC).", "r²SCAN single point with independent-particle optics (52 atoms, 24 k-points, 1 k-point for the optics, 164 empty bands): 27 s on 16 vCPUs (AMD EPYC).", "Together these used 58 vCPU-minutes."]}}